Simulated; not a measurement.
{"formula": "Tl3Mn2CrSe6", "space_group": "C2/m", "property": "orbital make-up of the electronic states", "method": {"name": "r²SCAN, with Löwdin's projections of the states", "program": "our DFT code", "known_error": "In our tests on 61 crystals, our DFT code and VASP agreed within 0.05 eV on a centre and 1 point on a share nine times in ten, but another choice of orbitals often changes a share by 10 to 60% of itself, and typically moves a centre by 0.1 eV, or by 0.3 for an early metal's d and 0.7 for a metal's p."}, "notes": ["Our DFT code projects the states on free atoms' orbitals, made orthogonal by Löwdin's method, and our own script averages over energy, so counts and shares are approximate.", "A shell's centre is the mean energy of the middle 80% of its filled states, over all its element's atoms, and its marks are the means around their 10% and 90% points. Its count includes its share of the bonds, so a formally empty shell has one too.", "Energies are from the Fermi level, and states are counted down to −12 eV, or −17 for Tl 6s, Tl 6p, Cr 3d and Se 4p. A shell may have gaps between its marks, so its centre is a mean and needn't be a level. Weight in a distant band can pull a mark far out, and the centre too.", "Densities of states are of both spins, and are converged to about 5%, except beside narrow peaks and in dips. Those at the Fermi level are averaged over about 0.1 eV, so beside a steep edge they take in its tail.", "The rest of the states lies in shells that aren't named, such as most elements' outer s, or in no orbital, as between the atoms. Most metals' empty p shells aren't projected on, so their neighbours' counts and shares take in part of that weight.", "These states are calculated without spin–orbit coupling, which would split Se 4p and Tl 6p.", "The remaining notes are on the crystal's structure and ground state.", "Without a U, r²SCAN can turn an insulating sulfide or selenide with moments into a metal, as r²SCAN did GaV₄S₈ in our tests, though most such metals had no gap in HSE06 either.", "r²SCAN can give a metal moments that are too large, or that the real one lacks, and can choose the wrong order."], "structure": {"cell": {"a": 6.655, "b": 11.556, "c": 7.733, "beta": 106.53}, "sites": [["Tl", "2a", 0, 0, 0], ["Tl", "4g", 0, 0.3335, 0], ["Mn", "4h", 0, 0.1664, 0.5], ["Cr", "2d", 0, 0.5, 0.5], ["Se", "4i", 0.2354, 0, 0.687], ["Se", "8j", 0.226, 0.3362, 0.6843]], "relaxed_in": "r²SCAN", "starting_structure": "a calculated one from the Alexandria database"}, "values": {"filled_shells": {"Tl 6s": {"electrons_per_atom": 1.8, "centre_eV": -5.13, "lower_mark_eV": -6.9, "upper_mark_eV": -1.6}, "Tl 6p": {"electrons_per_atom": 1.1, "centre_eV": null, "lower_mark_eV": null, "upper_mark_eV": -0.9}, "Mn 3d": {"electrons_per_atom": 5.3, "centre_eV": -3.41, "lower_mark_eV": -4.4, "upper_mark_eV": -1.7}, "Cr 3d": {"electrons_per_atom": 4.7, "centre_eV": -2.34, "lower_mark_eV": -4.6, "upper_mark_eV": -1.2}, "Se 4p": {"electrons_per_atom": 4.7, "centre_eV": -2.94, "lower_mark_eV": -5.3, "upper_mark_eV": -1.0}}, "states_at_the_fermi_level_per_eV_per_atom": 0.37, "mean_states_per_eV_per_atom_in_ranges_from_the_fermi_level": {"−1.5 to 0 eV": 0.44, "−0.3 to 0 eV": 0.34, "0 to 0.3 eV": 0.34, "0 to 1.5 eV": 0.25}, "shares_at_the_fermi_level_percent": {"Se 4p": 59, "Mn 3d": 17, "Tl 6p": 8, "Tl 6s": 6, "Cr 3d": 6, "the rest": 4}, "states_at_the_fermi_level_per_eV_per_atom_of_its_element": {"Tl 6s": 0.083, "Tl 6p": 0.12, "Mn 3d": 0.37, "Cr 3d": 0.25, "Se 4p": 0.44}}, "ground_state": {"method": "r²SCAN", "program": "our DFT code", "energy_above_hull_meV_per_atom": 12, "magnetic_order": "ferromagnetic"}, "notes_on_the_results": {"notes": ["Part of Tl 6p lies far down, among the s bands, which pull its lower mark down to −13.3 eV, and can pull its centre too, which comes out at −5.34 eV, so neither is given as a value.", "Within 1.5 eV of the Fermi level the density of states, per eV and atom and averaged over about 0.1 eV, is highest (0.83) at the lower end of that range. Within 1.5 eV of the Fermi level it is lowest (0.014) at +0.75 eV."]}, "run_times": {"this_property": ["Our DFT code, r²SCAN single point with density of states (12 atoms, 245 k-points, 1,296-point k-mesh for the density of states, spin-polarised): 81 s on 16 vCPUs (AMD EPYC)."]}}